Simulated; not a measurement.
{"formula": "NaAl5Ti2O12", "space_group": "Pbam", "property": "band gap under pressure", "method": {"name": "r²SCAN, from cells of slightly less and more volume with the shape and atoms relaxed, at 0 K", "program": "dft", "known_error": "In our tests of r²SCAN on nine mostly stiff crystals without moments, the gap's dE/d ln V was on average 1.0 eV from the measured one and its dE/dP 7 meV per GPa, though a soft crystal's error per GPa can be many times that."}, "notes": ["The remaining notes are on the crystal's structure and ground state.", "In a wide-gap oxide of Ti, V, Nb, Ta, Mo or W, the gap in r²SCAN is typically 0 to 15% below the measured edge of absorption, by our tests."], "caution": "Some of these results are doubtful; see the notes after them.", "values": {"gap_slope_with_pressure_meV_per_GPa": 0.4, "gap_slope_with_log_volume_eV": -0.07, "least_direct_gap_slope_with_log_volume_eV": 0.03, "hydrostatic_bulk_modulus_GPa": 169}, "structure": {"cell": {"a": 9.074, "b": 15.354, "c": 2.915}, "sites": [["Na", "2a", 0, 0, 0], ["Al", "2d", 0, 0.5, 0.5], ["Al", "4g", 0.1877, 0.3533, 0], ["Al", "4h", 0.0137, 0.8014, 0.5], ["Ti", "4g", 0.2328, 0.6428, 0], ["O", "4g", 0.1077, 0.5506, 0], ["O", "4g", 0.1051, 0.2472, 0], ["O", "4g", 0.1175, 0.8521, 0], ["O", "4h", 0.141, 0.7049, 0.5], ["O", "4h", 0.1317, 0.4058, 0.5], ["O", "4h", 0.131, 0.1053, 0.5]], "relaxed_in": "r²SCAN", "starting_structure": "a measured one from the Crystallography Open Database"}, "ground_state": {"method": "r²SCAN", "program": "dft", "energy_above_hull_meV_per_atom": 0, "band_gap_eV": 3.24, "magnetic_order": "none"}, "notes_on_the_results": {"notes": ["With 2% less and more volume (steps of 0.02 in ln V), and the shape and atoms relaxed, the pressure changes by +3.51 and −3.24 GPa, which is a bulk modulus of 169 GPa. Each 1% of volume changes a by 0.25%, b by 0.54% and c by 0.21%.", "The r²SCAN gap changes by +1 meV when squeezed and by −2 meV when stretched, so dE/d ln V is −0.07 eV and dE/dP is 0.4 meV per GPa.", "The least direct gap changes by 0 meV when squeezed and by +1 meV when stretched, so its dE/d ln V is 0.03 eV and its dE/dP is −0.2 meV per GPa.", "A slope of under 1 eV in the volume is within the method's error, so even its sign is unsure."]}, "run_times": {"this_property": ["r²SCAN relaxation in a fixed cell, 6 runs (40 atoms, 108 k-points): from 25 s (2 steps) to 70 s (5 steps) on 16 vCPUs (Intel Xeon), summing to 4.6 min.", "r²SCAN single point with band energies, 3 runs (40 atoms, 24 k-points): from 11 s to 17 s (both of those: bands at 35 k-points) on 16 vCPUs (Intel Xeon), summing to 43 s.", "Together these used 85 vCPU-minutes."]}}